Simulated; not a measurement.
{"formula": "Cs2TiP4O13", "space_group": "P-1", "property": "band gap", "method": {"name": "HSE06, without phonons or spin–orbit coupling, but for the values that name the coupling", "program": "dft"}, "notes": ["Coordinates of k are in the reciprocal axes of the conventional cell."], "values": {"band_gap_eV": 4.55, "gap_type": "direct", "valence_top_at": "Γ", "conduction_bottom_at": "Γ", "least_direct_gap_eV": 4.55, "band_gap_with_spin_orbit_eV": 4.54}, "structure": {"cell": {"a": 5.151, "b": 8.012, "c": 15.839, "alpha": 84.51, "beta": 84.09, "gamma": 80.34}, "sites": [["Cs", "2i", 0.1771, 0.2449, 0.4886], ["Cs", "2i", 0.231, 0.1977, 0.9702], ["Ti", "2i", 0.0543, 0.4363, 0.2398], ["P", "2i", 0.1663, 0.9114, 0.695], ["P", "2i", 0.1845, 0.8207, 0.2134], ["P", "2i", 0.3768, 0.7272, 0.8511], ["P", "2i", 0.4793, 0.5939, 0.3367], ["O", "2i", 0.0134, 0.0981, 0.711], ["O", "2i", 0.0387, 0.2078, 0.2917], ["O", "2i", 0.0644, 0.6692, 0.1925], ["O", "2i", 0.2118, 0.5925, 0.8328], ["O", "2i", 0.2245, 0.4735, 0.673], ["O", "2i", 0.2386, 0.9429, 0.1413], ["O", "2i", 0.2887, 0.8091, 0.9312], ["O", "2i", 0.3133, 0.9209, 0.6106], ["O", "2i", 0.3223, 0.4602, 0.3117], ["O", "2i", 0.3296, 0.3507, 0.1544], ["O", "2i", 0.3513, 0.8688, 0.7706], ["O", "2i", 0.38, 0.66, 0.4199], ["O", "2i", 0.4423, 0.7462, 0.2601]], "relaxed_in": "r²SCAN", "starting_structure": "a measured one from the Crystallography Open Database"}, "ground_state": {"method": "r²SCAN", "program": "dft", "energy_above_hull_meV_per_atom": 0, "band_gap_eV": 3.26, "magnetic_order": "none"}, "notes_on_the_results": {"notes": ["The valence bands are as high at the zone-boundary point k = (0.5, 0.5, 0.5), to within 0.01 eV.", "The gap with spin–orbit coupling is HSE06's, less the 0.01 eV that the coupling takes from the gap in r²SCAN on this structure."], "on_the_method": {"known_error": "In our tests on 35 oxides of early transition metals to which it gave over 4 eV, HSE06's gap was always wider than the measured one, mostly an edge of absorption, by 1.0 eV on average."}}, "run_times": {"this_property": ["HSE06 single point with band energies (40 atoms, 12 k-points, bands at 9 k-points): 44 s on 32 vCPUs (AMD EPYC).", "r²SCAN+SOC single point with band energies (40 atoms, 18 k-points, with a search for the band edges over many further k-points): 54 s on 16 vCPUs (AMD EPYC).", "Together these used 38 vCPU-minutes.", "Of these, the runs added for a study of the band edges with spin–orbit coupling (methods run: r²SCAN+SOC) used 14 vCPU-minutes.", "A calculation may also rest on runs that weren't added for it."]}}